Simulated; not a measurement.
{"formula": "Cs2WI2Cl4", "space_group": "I4/mmm", "property": "magnetic ground state among collinear orders", "method": {"name": "r²SCAN+U+rVV10 (U = 3 eV on W)", "program": "dft", "known_error": "On oxides and halides with a U in our tests, it told rightly whether a magnet has a net moment or is an antiferromagnet in 158 of 184, missed measured ordered moments by 0.3 μB on average, and gave an order to 10 of 11 that really have none. Its competing phases and elements may have used any of our builds. Put on one zero, their energies agreed within 0.13 meV per atom in nine of ten, but about one magnetic run in fifty ended in another state."}, "notes": ["The moments are spins alone, and a site's is that within a sphere whose radius is about 0.4 of its atom's shortest bond. That holds only a third to three quarters of a 4d or 5d ion's spin.", "The values with spin–orbit coupling rest on a further run, with no atom moved and the spins started along c. All the others leave it out.", "The magnetic orders were compared without spin–orbit coupling, which is strong on W, and can change which is lowest."], "caution": "Some of these results are doubtful; see the notes after them.", "values": {"magnetic_order": "antiferromagnetic", "kind_of_order_is_decided_in_this_method": true, "net_moment_μB_per_formula_unit": 0.0, "site_moments_μB": {"W": [1.26, -1.26]}, "with_spin_orbit": {"sizes_of_spin_moments_μB": {"W": 1.22}}, "without_it_on_the_same_k_points": {"sizes_of_spin_moments_μB": {"W": 1.26}}, "list_of_orders": [{"order": "the ground state's order (spins opposed in all of the W–W pairs at 7.51 Å)", "energy_meV_per_magnetic_atom": -5.9}, {"order": "spins opposed in half of the W–W pairs at 7.51 Å", "energy_meV_per_magnetic_atom": -3.0}, {"order": "parallel spins", "energy_meV_per_magnetic_atom": 0}, {"order": "no moments", "energy_meV_per_magnetic_atom": 1719}]}, "structure": {"cell": {"a": 7.743, "c": 10.287}, "sites": [["Cs", "4d", 0, 0.5, 0.25], ["W", "2a", 0, 0, 0], ["I", "4e", 0, 0, 0.2725], ["Cl", "8h", 0.218, 0.218, 0]], "relaxed_in": "r²SCAN+U+rVV10 (U = 3 eV on W)", "starting_structure": "a calculated one from the Alexandria database"}, "ground_state": {"method": "r²SCAN+U+rVV10", "program": "dft", "energy_above_hull_meV_per_atom": 11}, "notes_on_the_results": {"notes": ["By their coarse meshes of k-points, the list's energies can be several meV off.", "Spins are opposed in all of the W–W pairs at 7.51 Å and in none at 7.74 Å. The spins form alternating (001) layers, 5.1 Å apart. With its spins parallel, the net moment is 2.00 μB per formula unit, which counts the spin outside the spheres too.", "This is the lowest state found from four collinear starts. The list's distances and energies, per W, are from rougher runs with fewer k-points, on the structure relaxed from parallel spins. With the full k-points, and relaxed only where that promised a gain, this state lies 5.9 meV per W below parallel spins. Relaxing this order promised next to no gain, so its structure is the one to which the parallel start relaxed. In the list, the state at +1719 is a metal.", "The electrons with a U may settle in several states, and this is the lowest that a search found in this cell.", "The gap in r²SCAN+U+rVV10 may be too narrow, but a U on Mo or W can also open a gap in a crystal that is really a metal."]}}